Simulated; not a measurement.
{"subject": "Diffusion of one Zn adatom on Ag(110)", "series": ["Adatoms on Ag(110), in which the adatom changes", "Zn adatoms on metals' fcc (110) faces, in which the substrate's metal changes"], "substrate": "The cell has Ag₈₄ and one adatom, in 11.53 × 12.23 Å at 90°, and is 24.1 Å high. It was cut from the fcc crystal (a = 4.077 Å in r²SCAN+rVV10), with close-packed rows along x, and its lowest 36 atoms are held. The clean slab was relaxed in each semilocal method, also from one random shake, which found nothing lower by over 0.02 eV. No other reconstruction was tried, whatever the real face does.", "method": {"r²SCAN+rVV10": "Plane-wave PAW in the DFT code, with a cutoff of 450 eV (the middle of a smooth one), 3 × 3 k-points centred on Γ, Gaussian smearing of 0.15 eV extrapolated to zero, and a dipole correction. Sites and saddles were run without spin, unless a test of each found a lower magnetic state. Each site and saddle is converged to 0.03 eV/Å on DFT's own forces, and each saddle's DFT curvature along its path is negative or nearly zero, unless a doubt says otherwise. Forces had an SCF tolerance of 1e-6 eV an atom, which is looser than the default. Each energy had the default, and the program's search for lower electronic states.", "PBEsol": "Converged in the same way at its own lattice constant (-0.6%), with a cutoff of 420 eV. Its points began at r²SCAN+rVV10's, and it had no search of its own for other sites or paths.", "RPBE": "Converged in the same way at its own lattice constant (+3.3%), with a cutoff of 420 eV. Its points began at r²SCAN+rVV10's, and it had no search of its own for other sites or paths.", "search": "The learned potential PET-MAD-S v1.6.0, corrected to this case's 19 r²SCAN+rVV10 points, proposed the structures. From 7 unlike places it found 1 site and traced 2 paths between sites, and 2 exchanges with one surface atom, of which DFT followed the lowest if it came within about 0.6 eV of the hops. Every energy here is DFT's, but which sites a saddle joins, and the stability of each point in other directions, rest on that corrected potential.", "left_out": "The energies have no zero-point or thermal part, and no spin–orbit coupling. The cell is neutral, and the surface has no defects but those named."}, "known_errors": ["Against 87 measured barriers on flat faces, mostly of metals, r²SCAN+rVV10's median error is 26% (0.08 eV), more often too high than too low, which misses our mark of 20%. Between cases that share an adatom or a substrate and differ by over 0.1 eV, it has the right order in 169 of 186 pairs, with a mean error of 47% of the mean difference. The measurements have errors too, and those of different laboratories sometimes differ severalfold. On the 67 that all three have, the median errors are 25% in r²SCAN+rVV10, 26% in PBEsol and 19% in RPBE.", "Against 26 measured adsorption energies of metal atoms, nearly all on metals, r²SCAN+rVV10's median error is 26% (0.53 eV; always guessing the measured median gives 15%), and it binds too strongly in 21. That misses our mark of 10%.", "A harder search from other starts, begun on another potential, was made for 24 random cases of this sort. It changed none of 31 barriers by over 0.03 eV, and 2 more had a value in only one of the searches. Rearranged structures are only met by chance, and it met one over 0.1 eV below the usual search's lowest in 1 of those cases. In one its lowest site was 1.6 eV (20%) higher.", "In 15 random cases on flat metals, two more layers with a finer k-mesh and more vacuum changed barriers by a mean of 0.01 eV (2% of their mean size) and at most 0.03 eV, and adsorption energies by a mean of 0.04 eV (1% or less of their mean size) and at most 0.14 eV. In 1 case the larger cell gave no barrier. In one more the two cells' lowest sites were unlike structures, 2.8 eV apart.", "In 11 random cases on flat metals, a wider cell changed barriers by a mean of 0.01 eV (3% of their mean size) and at most 0.07 eV, and adsorption energies by a mean of 0.04 eV (1% of their mean size) and at most 0.11 eV. In one more the two cells' lowest sites were unlike structures, 1.1 eV apart."], "meanings": "An adsorption energy is from the clean slab and the free atom, and is negative where the atom binds. A barrier for hopping is the highest saddle on the lowest route that was found from the adatom's lowest site to a copy of it, less that site's energy. A structure counts as rearranged, and not as a site, if an atom of the slab has left its place, or if the adatom lies over 2 Å below where it would touch the slab from above (by covalent radii). In an exchange the adatom takes a surface atom's place, and that atom becomes the adatom. Its barrier also counts from the lowest site.", "energies_eV": {"barrier for hopping, in the easiest direction": {"r²SCAN+rVV10": 0.197, "PBEsol": 0.216, "RPBE": 0.15}, "barrier for hopping, in any other direction": {"r²SCAN+rVV10": 0.639, "PBEsol": 0.675, "RPBE": 0.338}, "barrier for exchange with a surface atom": {"r²SCAN+rVV10": 0.214, "PBEsol": 0.247, "RPBE": 0.161}, "adsorption energy": {"r²SCAN+rVV10": -1.592, "PBEsol": -1.565, "RPBE": -0.691}}, "agreement_between_methods": ["The barrier for hopping spans 0.066 eV among these 3 methods, or 35% of their mean size.", "The adsorption energy spans 0.901 eV among these 3 methods, or 70% of their mean size.", "Of the easiest hop and exchange, the easiest hop is lower in PBEsol, while the two lie within 0.02 eV in r²SCAN+rVV10 and RPBE.", "They agree on the sign of each energy that more than one of them gives."], "rates_per_second": {"about": "At 25, 100, 250 and 400 °C, for crossing one copy of that saddle from the site that its barrier counts from, by transition-state theory with no tunnelling or recrossing. Every method takes r²SCAN+rVV10's prefactors, which treat the adatom alone, on a held slab, as a quantum harmonic oscillator. The prefactors haven't been checked against measurements, and an error of 0.1 eV in a barrier changes a rate 49-fold at 25 °C and 5.6-fold at 400 °C.", "hopping, in the easiest direction": {"prefactor": "1.9e12, 1.9e12, 1.9e12, 1.9e12 (from vibrations of 2.2, 3.6 and 3.9 THz at the site, and 3.4 and 5.0 THz across the saddle)", "note": "The barrier is under 3 kT from 400 °C in RPBE. The motion is then no longer by separate hops, and the rate is only a scale.", "r²SCAN+rVV10": "8.9e8, 4.1e9, 2.4e10, 6.4e10", "PBEsol": "4.2e8, 2.3e9, 1.6e10, 4.6e10", "RPBE": "5.5e9, 1.8e10, 6.8e10, 1.4e11", "fastest_over_slowest": "13, 7.8, 4.3, 3.1"}, "hopping, in any other direction": {"prefactor": "4.0e12, 4.0e12, 4.0e12, 4.0e12 (from vibrations of 2.2, 3.6 and 3.9 THz at the site, and 2.3 and 3.6 THz across the saddle)", "r²SCAN+rVV10": "6.4e1, 9.4e3, 2.8e6, 6.5e7", "PBEsol": "1.6e1, 3.1e3, 1.2e6, 3.5e7", "RPBE": "7.8e6, 1.1e8, 2.2e9, 1.2e10", "fastest_over_slowest": "5.0e5, 3.6e4, 1.8e3, 3.3e2"}, "exchange with a surface atom": {"prefactor": "1.9e12, 1.9e12, 1.9e12, 1.9e12 (assumed to be that for hopping in the easiest direction, so these rates may be tenfold off or more)", "note": "The barrier is under 3 kT from 400 °C in RPBE. The motion is then no longer by separate hops, and the rate is only a scale.", "r²SCAN+rVV10": "4.6e8, 2.4e9, 1.6e10, 4.7e10", "PBEsol": "1.3e8, 8.8e8, 7.9e9, 2.7e10", "RPBE": "3.6e9, 1.3e10, 5.3e10, 1.2e11", "fastest_over_slowest": "28, 15, 6.7, 4.4"}}, "routes_in_r²SCAN+rVV10": {"barrier for hopping, in the easiest direction": "The route runs along the close-packed rows. On the corrected potential the route has 1 move, of 2.9 Å, and advances by (2.9, 0.0) Å.", "barrier for hopping, in any other direction": "The route runs across the close-packed rows. On the corrected potential the route has 1 move, of 4.1 Å, and advances by (0.0, -4.1) Å.", "barrier for exchange with a surface atom": "On the corrected potential the Ag atom that is pushed out ends 4.7 Å from where the adatom was, across the close-packed rows."}, "sites_and_saddles_in_r²SCAN+rVV10": {"lowest site": {"place": "a hollow of the trough", "nearest_neighbours_A": "1 Ag at 2.57, 1 Ag at 2.68, 3 Ag at 2.69", "height_over_the_clean_slab's_outermost_atom_A": 1.07, "most_displaced_atom_of_the_slab": "Ag, by 0.17 Å", "adatom's_Bader_charge_e": 0.2, "adatom's_Hirshfeld_moment_muB": 0.0, "change_in_the_work_function_eV": 0.0, "atoms_around_the_adatom_A": "Zn 0.00 0.00 0.00; Ag 0.00 0.00 -2.57; Ag -1.43 -2.03 -1.02; Ag 1.43 -2.03 -1.02; Ag -1.43 2.03 -1.02; Ag 1.43 2.03 -1.02; Ag -2.89 0.00 -2.40; Ag 2.90 0.00 -2.40"}, "saddle of the hop in the easiest direction": {"energy_over_the_lowest_site_eV": 0.197, "place": "a long bridge, in the trough", "nearest_neighbours_A": "2 Ag at 2.50, 2 Ag at 2.73", "height_over_the_clean_slab's_outermost_atom_A": 1.03, "most_displaced_atom_of_the_slab": "Ag, by 0.27 Å", "adatom's_Bader_charge_e": 0.22, "adatom's_Hirshfeld_moment_muB": 0.0, "change_in_the_work_function_eV": -0.03, "adatom's_rough_share_of_the_motion_along_the_path": 0.91, "atoms_around_the_adatom_A": "Zn 0.00 0.00 0.00; Ag 0.00 -2.30 -0.97; Ag 0.00 2.30 -0.97; Ag -1.44 0.00 -2.32; Ag 1.44 0.00 -2.32; Ag -2.85 -2.06 -1.01; Ag 2.86 -2.06 -1.01; Ag 2.86 2.06 -1.01; Ag -2.86 2.06 -1.01"}, "saddle of the hop in another direction": {"energy_over_the_lowest_site_eV": 0.639, "place": "a short bridge, on a row", "nearest_neighbours_A": "2 Ag at 2.58", "height_over_the_clean_slab's_outermost_atom_A": 2.16, "most_displaced_atom_of_the_slab": "Ag, by 0.04 Å", "adatom's_Bader_charge_e": 0.14, "adatom's_Hirshfeld_moment_muB": 0.0, "change_in_the_work_function_eV": -0.07, "adatom's_rough_share_of_the_motion_along_the_path": 0.99, "atoms_around_the_adatom_A": "Zn 0.00 0.00 0.00; Ag 1.47 0.00 -2.12; Ag -1.47 0.00 -2.12; Ag 0.00 2.04 -3.49; Ag 0.00 -2.04 -3.49; Ag 1.44 4.07 -2.16; Ag -1.44 4.07 -2.16; Ag 1.44 -4.07 -2.16; Ag -1.44 -4.07 -2.16; Ag 4.33 0.00 -2.15; Ag -4.33 0.00 -2.15"}, "saddle of the exchange": {"energy_over_the_lowest_site_eV": 0.214, "nearest_neighbours_A": "1 Ag at 2.52, 1 Ag at 2.57, 1 Ag at 2.61, 1 Ag at 2.80, 1 Ag at 2.91", "height_over_the_clean_slab's_outermost_atom_A": 0.82, "most_displaced_atom_of_the_slab": "Ag, by 0.89 Å", "adatom's_Bader_charge_e": 0.22, "adatom's_Hirshfeld_moment_muB": 0.0, "change_in_the_work_function_eV": -0.01, "adatom's_rough_share_of_the_motion_along_the_path": 0.42, "atoms_around_the_adatom_A": "Zn 0.00 0.00 0.00; Ag -0.48 -2.44 -0.38; Ag 1.07 0.42 -2.29; Ag -0.42 2.45 -0.79; Ag -1.83 0.33 -2.09; Ag 2.29 -1.63 -0.78; Ag 2.44 2.39 -0.81; Ag -3.26 -1.72 -0.79; Ag -0.42 -1.68 -3.58; Ag -3.29 2.41 -0.81"}, "end of the exchange": {"nearest_neighbours_A": "1 Ag at 2.66, 1 Ag at 2.69, 1 Ag at 2.70, 1 Ag at 2.71, 1 Ag at 2.77, 1 Ag at 2.84, 1 Ag at 2.85, 1 Ag at 2.88", "height_over_the_clean_slab's_outermost_atom_A": -0.15, "most_displaced_atom_of_the_slab": "Ag, by 2.54 Å, with its neighbours 1 Zn at 2.66, 1 Ag at 2.67, 1 Ag at 2.77, 1 Ag at 2.80, 1 Ag at 2.92 Å", "place": "in the place of the atom that it pushed out", "adatom's_Bader_charge_e": 0.26, "adatom's_Hirshfeld_moment_muB": 0.0, "change_in_the_work_function_eV": -0.07, "atoms_around_the_adatom_A": "Zn 0.00 0.00 0.00; Ag -1.17 -1.99 1.32; Ag 1.42 1.97 -1.16; Ag 0.00 -0.04 -2.70; Ag -1.43 1.98 -1.17; Ag 1.41 -2.09 -1.13; Ag 2.83 -0.05 0.16; Ag -2.85 -0.06 0.17; Ag -1.45 -2.10 -1.33; Ag 2.88 -0.06 -2.67; Ag -2.90 -0.04 -2.69; Ag 0.00 4.04 0.15"}}, "clean_surface": {"work_function_eV": {"r²SCAN+rVV10": 4.19, "PBEsol": 4.29, "RPBE": 3.98}, "top_layer's_d_band_centre_from_the_Fermi_level_eV": {"r²SCAN+rVV10": {"Ag": -4.32}}}, "free_atom": {"moment_muB": {"r²SCAN+rVV10": 0.0, "PBEsol": 0.0, "RPBE": 0.0}}, "run_times": ["r²SCAN+rVV10 relaxation of a bulk metal in the DFT code (1 atoms): 8 s on 8 vCPUs (AMD EPYC).", "r²SCAN+rVV10 relaxation of a clean slab (84 atoms): 518 s on 16 vCPUs (AMD EPYC).", "search for sites and paths on the learned potential PET-MAD-S v1.6.0 (85 atoms): 112 s on 8 vCPUs (Intel Xeon).", "r²SCAN+rVV10 single points that steer the search in the DFT code, 3 runs (85 atoms): 10 to 23 s each on one H100.", "search for sites and paths on the learned potential PET-MAD-S v1.6.0, corrected to the DFT points so far, 2 runs (85 atoms): 330 to 471 s each on 8 vCPUs (AMD EPYC).", "r²SCAN+rVV10 points that settle a minimum, and its search for lower states, in the DFT code, 2 runs (85 atoms): 45 to 53 s each on one H100.", "r²SCAN+rVV10 points that settle a saddle, and its search for lower states, in the DFT code, 4 runs (85 atoms): 47 to 68 s each on one H100.", "r²SCAN+rVV10 single point of a clean slab, with the search for lower states, in the DFT code (84 atoms): 584 s on 16 vCPUs (AMD EPYC).", "r²SCAN+rVV10 states of a free atom in the DFT code (1 atoms): 23 s on 8 vCPUs (AMD EPYC).", "r²SCAN+rVV10 single points for the adatom's vibrations in the DFT code, 3 runs (85 atoms): 25 to 41 s each on one H100.", "PBEsol relaxation of a bulk metal in the DFT code (1 atoms): 8 s on 8 vCPUs (AMD EPYC).", "PBEsol relaxation of a clean slab, 2 runs (84 atoms): 24 to 316 s each on 16 vCPUs (AMD EPYC).", "PBEsol single point of a clean slab, with the search for lower states, in the DFT code (84 atoms): 492 s on 16 vCPUs (AMD EPYC).", "PBEsol states of a free atom in the DFT code (1 atoms): 11 s on 8 vCPUs (AMD EPYC).", "PBEsol points that settle a minimum, and its search for lower states, in the DFT code (85 atoms): 36 s on one H100.", "PBEsol points that settle a saddle, and its search for lower states, in the DFT code, 4 runs (85 atoms): 29 to 47 s each on one H100.", "RPBE relaxation of a bulk metal in the DFT code (1 atoms): 8 s on 8 vCPUs (AMD EPYC).", "RPBE relaxation of a clean slab, 2 runs (84 atoms): 24 to 328 s each on 16 vCPUs (AMD EPYC).", "RPBE single point of a clean slab, with the search for lower states, in the DFT code (84 atoms): 362 s on 16 vCPUs (AMD EPYC).", "RPBE states of a free atom in the DFT code (1 atoms): 7 s on 8 vCPUs (AMD EPYC).", "RPBE points that settle a minimum, and its search for lower states, in the DFT code (85 atoms): 34 s on one H100.", "RPBE points that settle a saddle, and its search for lower states, in the DFT code, 4 runs (85 atoms): 31 to 72 s each on one H100."]}